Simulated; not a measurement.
{"formula": "Hf5TaRu4", "space_group": "P4/mmm", "property": "Bader charges", "method": {"name": "r²SCAN, with Bader's analysis of the density", "program": "our DFT code", "known_error": "In our tests on over 100 crystals, our DFT code's and VASP's mean charges of an element differed by 0.01 e in the median, and by about 0.3 e at most, in perchlorates, where our DFT code's match a calculation with all the electrons."}, "notes": ["Sites are numbered by element in the order of the structure's list, and are given only where an element's atoms differ by 0.05 e or more.", "A Bader charge is not an oxidation state: in a salt it's usually smaller, and in an alloy it also counts how the atoms share the space.", "Our own script averages the atoms' charges, and gives any maximum of the density on a bond between two like atoms of a non-metal or metalloid to those atoms.", "Electrons between the atoms, as in an electride, count as an atom's unless the density has a maximum there.", "The values leave out spin–orbit coupling."], "structure": {"cell": {"a": 3.229, "c": 16.746}, "sites": [["Hf", "1a", 0, 0, 0], ["Hf", "2g", 0, 0, 0.1936], ["Hf", "2g", 0, 0, 0.3863], ["Ta", "1d", 0.5, 0.5, 0.5], ["Ru", "2h", 0.5, 0.5, 0.0963], ["Ru", "2h", 0.5, 0.5, 0.2886]], "relaxed_in": "r²SCAN", "starting_structure": "a calculated one from the Alexandria database"}, "values": {"mean_charges_e": {"Hf": 1.42, "Ta": -0.75, "Ru": -1.59}, "charges_of_unlike_sites_e": {"Hf1": 1.58, "Hf2": 1.57, "Hf3": 1.19}, "mean_basin_volumes_Å3": {"Hf": 13.5, "Ta": 22.8, "Ru": 21.1}}, "ground_state": {"method": "r²SCAN", "program": "our DFT code", "energy_above_hull_meV_per_atom": 29, "magnetic_order": "none"}, "run_times": {"this_property": ["Our DFT code, r²SCAN single point with Bader charges (10 atoms, 484 k-points): 86 s on 4 vCPUs (Intel Xeon)."]}}